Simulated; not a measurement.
{"formula": "TiAsS", "space_group": "Immm", "property": "band gap", "method": {"name": "HSE06, without phonons or spin–orbit coupling", "program": "dft", "known_error": "In our tests HSE06 closed several narrow gaps, of up to 0.3 eV, and an optical one of 0.75 eV. A zero can also be false where the real crystal has a lower symmetry."}, "notes": ["The calculation keeps the crystal's symmetry, so it could miss a gap that needs orbitals or charges to order, or atoms to pair."], "values": {"band_gap_eV": 0.0}, "structure": {"cell": {"a": 3.43, "b": 4.977, "c": 11.825}, "sites": [["Ti", "4i", 0, 0, 0.3623], ["As", "4g", 0, 0.2419, 0], ["S", "4j", 0.5, 0, 0.2128]], "relaxed_in": "r²SCAN", "starting_structure": "a calculated one from the Alexandria database"}, "ground_state": {"method": "r²SCAN", "program": "dft", "energy_above_hull_meV_per_atom": 61, "band_gap_eV": 0.0, "magnetic_order": "none"}, "notes_on_the_results": {"notes": ["The valence and conduction bands overlap, by at least 0.13 eV."]}, "run_times": {"this_property": ["HSE06 single point with band energies (6 atoms, 243 k-points, bands at 13 k-points): 17 s on 16 vCPUs (Intel Xeon).", "HSE06 single point (6 atoms, 243 k-points): 17 s on 16 vCPUs (Intel Xeon).", "Together these used 9.1 vCPU-minutes."]}}